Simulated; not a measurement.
{"formula": "Ba3SrNb2O9", "space_group": "P6_3/mmc", "property": "infrared spectrum", "method": {"name": "r²SCAN, from the harmonic vibrations at Γ and the Born charges", "program": "dft", "known_error": "In our tests of r²SCAN on 200 measured infrared and Raman lines of 41 crystals, half of the frequencies were within 1.6% and nine in ten within 7%, soft ones worst, but no intensity was compared with a measurement."}, "notes": ["By symmetry, the optical modes are 5A1g + 6E1g + 8E2g, seen in Raman spectra alone; 6A2u + 8E1u, seen in infrared spectra alone; and A1u + 2A2g + 6B1g + 2B1u + B2g + 6B2u + 7E2u, seen in neither.", "Only a few kinds of bond are examined in naming a mode's motion, so it may also stretch others.", "The lines are at their harmonic, transverse frequencies, and a negative one is imaginary. Stability away from Γ wasn't calculated. Intensities are areas, averaged over directions and for a mole of the formula as it's written. A relative one has the largest as 100, and is null where symmetry forbids the line. Brackets give the direction of the field that is absorbed. Only the main shares of the kinetic energy are given.", "The remaining notes are on the crystal's structure and ground state.", "A real form can lie above another if it is made at high pressure or temperature. DFT can also misrank two forms, as r²SCAN puts rutile above anatase, and hcp Co above bcc.", "In a wide-gap oxide of Ti, V, Nb, Ta, Mo or W, the gap in r²SCAN is typically 0 to 15% below the measured edge of absorption, by our tests."], "caution": "Some of these results are doubtful; see the notes after them.", "values": {"infrared_active_lines": 14, "strongest_line_cm-1": null, "as_calculated_for_the_unstable_structure": {"strongest_line_cm-1": 669, "its_intensity_km_per_mol": 4987, "total_intensity_km_per_mol": 13214, "highest_polar_longitudinal_frequency_cm-1": 819, "lines": [{"frequency_cm-1": -117, "symmetry": "A2g", "relative_intensity": null, "raman_active": false, "kinetic_energy": "O 100%", "motion": "turns Nb₂O₉ groups"}, {"frequency_cm-1": -109, "symmetry": "B1u", "relative_intensity": null, "raman_active": false, "kinetic_energy": "O 100%", "motion": "turns Nb₂O₉ groups"}, {"frequency_cm-1": -74, "symmetry": "B2g", "relative_intensity": null, "raman_active": false, "kinetic_energy": "O 100%", "motion": "bends Nb₂O₉ groups"}, {"frequency_cm-1": -65, "symmetry": "E1g", "relative_intensity": null, "raman_active": true, "kinetic_energy": "O 94%", "motion": "turns Nb₂O₉ groups"}, {"frequency_cm-1": -60, "symmetry": "A1u", "relative_intensity": null, "raman_active": false, "kinetic_energy": "O 100%", "motion": "bends Nb₂O₉ groups"}, {"frequency_cm-1": -29, "symmetry": "E2u", "relative_intensity": null, "raman_active": false, "kinetic_energy": "O 81%, Ba 17%", "motion": "turns Nb₂O₉ groups"}, {"frequency_cm-1": 37, "symmetry": "E2g", "relative_intensity": null, "raman_active": true, "kinetic_energy": "Ba 50%, O 30%, Nb 20%"}, {"frequency_cm-1": 51, "symmetry": "B1g", "relative_intensity": null, "raman_active": false, "kinetic_energy": "Ba 91%"}, {"frequency_cm-1": 53, "symmetry": "E2u", "relative_intensity": null, "raman_active": false, "kinetic_energy": "Ba 51%, Nb 22%, Sr 15%"}, {"frequency_cm-1": 69, "symmetry": "E1g", "relative_intensity": null, "raman_active": true, "kinetic_energy": "Ba 91%"}, {"frequency_cm-1": 71, "symmetry": "E2g", "relative_intensity": null, "raman_active": true, "kinetic_energy": "Ba 52%, O 43%"}, {"frequency_cm-1": 74, "symmetry": "E1u (⊥ c)", "relative_intensity": 38, "raman_active": false, "kinetic_energy": "O 47%, Ba 42%"}, {"frequency_cm-1": 83, "symmetry": "A2u (∥ c)", "relative_intensity": 1, "raman_active": false, "kinetic_energy": "Ba 81%"}, {"frequency_cm-1": 89, "symmetry": "E1u (⊥ c)", "relative_intensity": 0, "raman_active": false, "kinetic_energy": "Ba 87%"}, {"frequency_cm-1": 91, "symmetry": "B1g", "relative_intensity": null, "raman_active": false, "kinetic_energy": "Ba 100%"}, {"frequency_cm-1": 95, "symmetry": "A2u (∥ c)", "relative_intensity": 1, "raman_active": false, "kinetic_energy": "Ba 67%, Nb 22%"}, {"frequency_cm-1": 96, "symmetry": "E2g", "relative_intensity": null, "raman_active": true, "kinetic_energy": "Ba 93%"}, {"frequency_cm-1": 97, "symmetry": "A1g", "relative_intensity": null, "raman_active": true, "kinetic_energy": "Ba 98%"}, {"frequency_cm-1": 105, "symmetry": "B2u", "relative_intensity": null, "raman_active": false, "kinetic_energy": "Ba 99%"}, {"frequency_cm-1": 126, "symmetry": "E2u", "relative_intensity": null, "raman_active": false, "kinetic_energy": "Sr 45%, Ba 29%"}, {"frequency_cm-1": 133, "symmetry": "B1g", "relative_intensity": null, "raman_active": false, "kinetic_energy": "Nb 74%, O 19%", "motion": "shifts Nb₂O₉ groups"}, {"frequency_cm-1": 139, "symmetry": "E1u (⊥ c)", "relative_intensity": 1, "raman_active": false, "kinetic_energy": "O 52%, Sr 32%, Ba 17%"}, {"frequency_cm-1": 159, "symmetry": "E2g", "relative_intensity": null, "raman_active": true, "kinetic_energy": "O 90%", "motion": "bends Nb₂O₉ groups"}, {"frequency_cm-1": 169, "symmetry": "B2u", "relative_intensity": null, "raman_active": false, "kinetic_energy": "Sr 71%, O 17%"}, {"frequency_cm-1": 177, "symmetry": "E1u (⊥ c)", "relative_intensity": 16, "raman_active": false, "kinetic_energy": "O 51%, Sr 47%"}, {"frequency_cm-1": 182, "symmetry": "E1g", "relative_intensity": null, "raman_active": true, "kinetic_energy": "Nb 74%, O 20%"}, {"frequency_cm-1": 186, "symmetry": "A2g", "relative_intensity": null, "raman_active": false, "kinetic_energy": "O 100%", "motion": "bends Nb₂O₉ groups"}, {"frequency_cm-1": 186, "symmetry": "B1u", "relative_intensity": null, "raman_active": false, "kinetic_energy": "O 100%", "motion": "bends Nb₂O₉ groups"}, {"frequency_cm-1": 209, "symmetry": "E2u", "relative_intensity": null, "raman_active": false, "kinetic_energy": "Nb 50%, Sr 38%"}, {"frequency_cm-1": 209, "symmetry": "A2u (∥ c)", "relative_intensity": 9, "raman_active": false, "kinetic_energy": "Sr 82%"}, {"frequency_cm-1": 265, "symmetry": "A1g", "relative_intensity": null, "raman_active": true, "kinetic_energy": "Nb 65%, O 35%", "motion": "bends Nb₂O₉ groups"}, {"frequency_cm-1": 271, "symmetry": "E2u", "relative_intensity": null, "raman_active": false, "kinetic_energy": "O 96%", "motion": "bends Nb₂O₉ groups"}, {"frequency_cm-1": 272, "symmetry": "E1u (⊥ c)", "relative_intensity": 4, "raman_active": false, "kinetic_energy": "O 98%", "motion": "bends Nb₂O₉ groups"}, {"frequency_cm-1": 279, "symmetry": "E2g", "relative_intensity": null, "raman_active": true, "kinetic_energy": "O 98%", "motion": "bends Nb₂O₉ groups"}, {"frequency_cm-1": 287, "symmetry": "E1g", "relative_intensity": null, "raman_active": true, "kinetic_energy": "O 97%", "motion": "bends Nb₂O₉ groups"}, {"frequency_cm-1": 291, "symmetry": "B2u", "relative_intensity": null, "raman_active": false, "kinetic_energy": "Nb 59%, Sr 26%, O 15%", "motion": "bends Nb₂O₉ groups"}, {"frequency_cm-1": 301, "symmetry": "A2u (∥ c)", "relative_intensity": 20, "raman_active": false, "kinetic_energy": "O 72%, Nb 28%", "motion": "bends Nb₂O₉ groups"}, {"frequency_cm-1": 315, "symmetry": "E1u (⊥ c)", "relative_intensity": 30, "raman_active": false, "kinetic_energy": "Nb 49%, O 46%"}, {"frequency_cm-1": 316, "symmetry": "E2g", "relative_intensity": null, "raman_active": true, "kinetic_energy": "O 49%, Nb 47%", "motion": "bends Nb₂O₉ groups"}, {"frequency_cm-1": 354, "symmetry": "B1g", "relative_intensity": null, "raman_active": false, "kinetic_energy": "O 91%", "motion": "bends Nb₂O₉ groups"}, {"frequency_cm-1": 379, "symmetry": "A1g", "relative_intensity": null, "raman_active": true, "kinetic_energy": "O 73%, Nb 25%", "motion": "bends Nb₂O₉ groups"}, {"frequency_cm-1": 382, "symmetry": "B2u", "relative_intensity": null, "raman_active": false, "kinetic_energy": "O 78%, Nb 19%", "motion": "bends Nb₂O₉ groups"}, {"frequency_cm-1": 411, "symmetry": "E1u (⊥ c)", "relative_intensity": 2, "raman_active": false, "kinetic_energy": "O 99%", "motion": "bends Nb₂O₉ groups"}, {"frequency_cm-1": 412, "symmetry": "E2g", "relative_intensity": null, "raman_active": true, "kinetic_energy": "O 99%", "motion": "bends Nb₂O₉ groups"}, {"frequency_cm-1": 432, "symmetry": "E2u", "relative_intensity": null, "raman_active": false, "kinetic_energy": "O 98%", "motion": "stretches Nb–O antisymmetrically"}, {"frequency_cm-1": 432, "symmetry": "E1g", "relative_intensity": null, "raman_active": true, "kinetic_energy": "O 98%", "motion": "stretches Nb–O antisymmetrically"}, {"frequency_cm-1": 512, "symmetry": "A2u (∥ c)", "relative_intensity": 28, "raman_active": false, "kinetic_energy": "O 88%", "motion": "stretches Nb–O"}, {"frequency_cm-1": 528, "symmetry": "A1g", "relative_intensity": null, "raman_active": true, "kinetic_energy": "O 96%", "motion": "stretches Nb–O symmetrically"}, {"frequency_cm-1": 529, "symmetry": "B2u", "relative_intensity": null, "raman_active": false, "kinetic_energy": "O 95%", "motion": "stretches Nb–O symmetrically"}, {"frequency_cm-1": 598, "symmetry": "B1g", "relative_intensity": null, "raman_active": false, "kinetic_energy": "O 87%", "motion": "stretches Nb–O"}, {"frequency_cm-1": 665, "symmetry": "E2u", "relative_intensity": null, "raman_active": false, "kinetic_energy": "O 88%", "motion": "stretches Nb–O antisymmetrically"}, {"frequency_cm-1": 669, "symmetry": "E1u (⊥ c)", "relative_intensity": 100, "raman_active": false, "kinetic_energy": "O 86%", "motion": "stretches Nb–O antisymmetrically"}, {"frequency_cm-1": 671, "symmetry": "E1g", "relative_intensity": null, "raman_active": true, "kinetic_energy": "O 89%", "motion": "stretches Nb–O antisymmetrically"}, {"frequency_cm-1": 674, "symmetry": "E2g", "relative_intensity": null, "raman_active": true, "kinetic_energy": "O 87%", "motion": "stretches Nb–O antisymmetrically"}, {"frequency_cm-1": 783, "symmetry": "A2u (∥ c)", "relative_intensity": 14, "raman_active": false, "kinetic_energy": "O 99%", "motion": "stretches Nb–O symmetrically"}, {"frequency_cm-1": 828, "symmetry": "B1g", "relative_intensity": null, "raman_active": false, "kinetic_energy": "O 96%", "motion": "stretches Nb–O symmetrically"}, {"frequency_cm-1": 831, "symmetry": "B2u", "relative_intensity": null, "raman_active": false, "kinetic_energy": "O 95%", "motion": "stretches Nb–O symmetrically"}, {"frequency_cm-1": 839, "symmetry": "A1g", "relative_intensity": null, "raman_active": true, "kinetic_energy": "O 95%", "motion": "stretches Nb–O symmetrically"}]}}, "structure": {"cell": {"a": 6.022, "c": 15.871}, "sites": [["Ba", "2b", 0, 0, 0.25], ["Ba", "4f", "1/3", "2/3", 0.1257], ["Sr", "2a", 0, 0, 0], ["Nb", "4f", "1/3", "2/3", 0.6559], ["O", "6h", 0.5167, 0.0334, 0.25], ["O", "12k", 0.1728, 0.3456, 0.6026]], "relaxed_in": "r²SCAN", "starting_structure": "a calculated one from the Materials Project"}, "ground_state": {"method": "r²SCAN", "program": "dft", "energy_above_hull_meV_per_atom": 13, "magnetic_order": "none"}, "notes_on_the_results": {"notes": ["No line or strength counts as a value, since the structure is unstable.", "The Born charges, as means over directions and each element's atoms, are 2.71 for Ba, 3.16 for Sr, 5.01 for Nb and −2.37 for O. A line's dipole needn't follow from the mean Born charges, since their principal values run from 1.87 to 3.00 for Ba, from 2.77 to 3.95 for Sr and from −3.90 to −1.48 for O.", "An imaginary frequency means that in r²SCAN the crystal would distort along that vibration. Moving the atoms along the vibration at 117i cm⁻¹ would lower the space group to P6_3/m.", "The remaining notes are on the crystal's structure and ground state.", "The crystal lies 13 meV per atom above another structure of this formula, a measured one (COD 2020161) in space group P6_3/m."]}, "run_times": {"this_property": ["r²SCAN DFPT Γ-point phonons, permittivity and Born charges with their ground state (30 atoms, 32 k-points, further k-points of its own for the field's response): 81 s on 16 vCPUs (AMD EPYC)."]}}